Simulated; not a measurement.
{"formula": "LaY6Ni3", "space_group": "Cmc2_1", "property": "Bader charges", "method": {"name": "r²SCAN, with Bader's analysis of the density", "program": "our DFT code", "known_error": "In our tests on over 100 crystals, our DFT code's and VASP's mean charges of an element differed by 0.01 e in the median, and by about 0.3 e at most, in perchlorates, where our DFT code's match a calculation with all the electrons."}, "notes": ["Sites are numbered by element in the order of the structure's list, and are given only where an element's atoms differ by 0.05 e or more.", "A Bader charge is not an oxidation state: in a salt it's usually smaller, and in an alloy it also counts how the atoms share the space.", "Our own script averages the atoms' charges, and gives any maximum of the density on a bond between two like atoms of a non-metal or metalloid to those atoms.", "Electrons between the atoms, as in an electride, count as an atom's unless the density has a maximum there."], "caution": "The crystal's structure or ground state is in some doubt; see the notes after the results.", "values": {"mean_charges_e": {"La": 0.54, "Y": 1.13, "Ni": -2.45}, "charges_of_unlike_sites_e": {"Y1": 0.75, "Y2": 1.38, "Y3": 1.26, "Y4": 1.07, "Ni1": -2.24, "Ni2": -2.55}, "mean_basin_volumes_Å3": {"La": 30.7, "Y": 21.4, "Ni": 32.6}}, "structure": {"cell": {"a": 11.024, "b": 13.164, "c": 7.088}, "sites": [["La", "4a", 0, 0.1806, 0], ["Y", "4a", 0, 0.2765, 0.4458], ["Y", "4a", 0, 0.4719, 0.1025], ["Y", "8b", 0.17, 0.0396, 0.6094], ["Y", "8b", 0.2233, 0.3104, 0.7577], ["Ni", "4a", 0, 0.0843, 0.3137], ["Ni", "8b", 0.1938, 0.3918, 0.3892]], "relaxed_in": "r²SCAN", "starting_structure": "a calculated one from the Alexandria database"}, "ground_state": {"method": "r²SCAN", "program": "our DFT code", "energy_above_hull_meV_per_atom": 53, "magnetic_order": "ferromagnetic", "kind_of_order_is_decided_in_this_method": false}, "notes_on_the_results": {"notes": ["The remaining notes are on the crystal's structure and ground state.", "DFT often gives a metal weak moments that the real one lacks, so this one's may not be real."]}, "run_times": {"this_property": ["Our DFT code, r²SCAN single point with Bader charges (20 atoms, 180 k-points, spin-polarised): 6.1 min on 16 vCPUs (Intel Xeon)."]}}